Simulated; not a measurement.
{"formula": "Sc2CuGa", "space_group": "Fm-3m", "property": "plasma frequency and Fermi velocity", "method": {"name": "r²SCAN", "program": "The DFT code and BoltzTraP2 26.3.1", "known_error": "In our tests on 28 metals, its plasma frequencies missed the measured ones by 13% in the median and were mostly too high, most of all in the magnets Fe and FeSn, at 1.7 and 2.6 times the measured."}, "notes": ["BoltzTraP2 interpolated the bands from 256 irreducible k-points. The sums over the Fermi surface are at 300 K, without spin–orbit coupling. The plasma frequency is Drude's, unscreened. All electrons are taken to have one mean free path λ, which isn't calculated. Correlations that make electrons heavier are left out."], "structure": {"cell": {"a": 6.591}, "sites": [["Sc", "8c", 0.25, 0.25, 0.25], ["Cu", "4a", 0, 0, 0], ["Ga", "4b", 0.5, 0.5, 0.5]], "relaxed_in": "r²SCAN", "starting_structure": "a calculated one from the Open Quantum Materials Database"}, "values": {"plasma_frequency_eV": 3.56, "rms_fermi_velocity_1e5_m_per_s": 4.14, "resistivity_times_mean_free_path_1e-16_ohm_m2": 16.6}, "ground_state": {"method": "r²SCAN", "program": "dft", "energy_above_hull_meV_per_atom": 2, "magnetic_order": "none"}, "notes_on_the_results": {"notes": ["On their own k-mesh, these sums have 0.50 states per eV and atom at the Fermi level."]}, "run_times": {"this_property": ["r²SCAN single point with band energies, 5 runs (4 atoms, 9×9×9 k-mesh): from 6 s (bands at 45 k-points) to 11 s (bands at 320 k-points) on 4 vCPUs (AMD EPYC), summing to 45 s.", "BoltzTraP2, band interpolation and Boltzmann transport, 3 runs (4 atoms, 2 bands): from 5 s (104 irreducible k-points) to 7 s (45 irreducible k-points) on 4 vCPUs (Intel Xeon), summing to 18 s.", "Together these used 4.2 vCPU-minutes."]}}